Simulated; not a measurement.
{"formula": "Ag2Ga2Te3S", "space_group": "C2", "property": "piezoelectric response", "method": {"name": "r²SCAN+rVV10, from the Berry phases and stresses of strained cells, the Born charges and the vibrations at Γ, at 0 K, with the response to a field in r²SCAN", "program": "dft", "known_error": "In our tests of r²SCAN on three crystals like wurtzite, d₃₃ was 2 to 20% from the measured one, and a soft crystal's coefficients, or those whose electrons' and atoms' parts largely cancel, can be much further off."}, "notes": ["The coefficients are the independent ones of one domain, in Voigt's notation, with x along a and y in the plane of a and b. e is for a held strain, and d for a free crystal.", "The values leave out spin–orbit coupling.", "The remaining notes are on the crystal's structure and ground state.", "r²SCAN+rVV10 puts Cu's and Ag's filled d levels too high, so such a compound's gap is typically 0.6 to 1.1 eV too narrow, and can close.", "With spin–orbit coupling a gap in r²SCAN+rVV10 is usually too narrow, so it needn't be nearer the real one than the gap without."], "caution": "Some of these results are doubtful; see the notes after them.", "structure": {"cell": {"a": 12.958, "b": 6.262, "c": 6.096, "beta": 116.7}, "sites": [["Ag", "4c", 0.1103, 0, 0.8224], ["Ga", "4c", 0.1204, 0.469, 0.3841], ["Te", "2a", 0, 0.7094, 0], ["Te", "4c", 0.2462, 0.2209, 0.2574], ["S", "2b", 0, 0.276, 0.5]], "relaxed_in": "r²SCAN+rVV10", "starting_structure": "a calculated one, made by putting other elements into a structure from the Materials Project or the Crystallography Open Database and relaxing it with the learned potential PET-OMat"}, "values": {"largest_longitudinal_e_C_per_m2": 0.2, "largest_longitudinal_d_pC_per_N": 4.1, "largest_shear_d_pC_per_N": 11.7, "size_of_hydrostatic_d_pC_per_N": null, "largest_longitudinal_g_mV_m_per_N": 39.5, "largest_thickness_coupling_k2_percent": 0.5, "largest_shear_thickness_coupling_k2_percent": 1.2, "largest_clamped_film_e31f_C_per_m2": 0.33, "largest_harvesting_figure_GPa": 1.1, "e_C_per_m2": {"e14": -0.12, "e16": -0.06, "e21": -0.03, "e22": 0.06, "e23": 0.36, "e25": 0.07, "e34": 0.06, "e36": 0.08}, "d_pC_per_N": {"d14": -5.7, "d16": -2.3, "d21": -1.9, "d22": -3.7, "d23": 9.5, "d25": 2.8, "d34": 2.8, "d36": 2.8}, "elastic_constants_GPa": {"C11": 76.6, "C12": 45.1, "C13": 32.6, "C22": 72.3, "C23": 43.1, "C33": 60.4, "C44": 21.2, "C55": 14.7, "C66": 27.7, "C15": -9.4, "C25": 1.4, "C35": 2.0, "C46": -1.0}}, "ground_state": {"method": "r²SCAN+rVV10", "program": "dft", "energy_above_hull_meV_per_atom": 20, "magnetic_order": "none"}, "notes_on_the_results": {"notes": ["The longitudinal e is largest in size along (x, y, z) = (0.04, 0.62, 0.78), at +0.20 C/m². Of that, −0.54 comes from the electrons with the atoms held, and +0.74 from the atoms' shifts.", "A plate's most nearly longitudinal thickness vibration has a coupling k² of up to 0.5%, with the plate's normal along (x, y, z) = (0.03, 0.60, 0.80). Along it, the static permittivity with the cell held is 11.7, and the stiffness against stretching is 74 GPa. A shear thickness vibration's k² is up to 1.2%, with the normal along (x, y, z) = (0.10, 0.78, 0.62). Its motion is along (x, y, z) = (0.13, −0.62, 0.77), with an e of 0.13 C/m² in size and a stiffness at zero field of 12.1 GPa. The static permittivity along that normal is 11.7.", "In a film that its substrate holds in the plane, the transverse coefficient e₃₁,f, which is the charge on its faces for a stretch in the plane, is up to 0.33 C/m² in size, with the film's normal along b. With that normal, e₃₁,f is +0.33 C/m² for a stretch along (x, y, z) = (0.18, 0.00, 0.98), against −0.08 for one across that. Of the +0.33, −0.53 comes from the electrons with the atoms held, and +0.86 from the atoms' shifts. The harvesting figure e₃₁,f²/ε is up to 1.1 GPa, with the normal along b, where the film's relative permittivity is 11.6.", "In size, the largest longitudinal d is 4.1 pC/N, along (x, y, z) = (0.00, 0.51, 0.86). The largest voltage coefficient g of a plate with electrodes on its faces, which is d over the free crystal's permittivity, both along its normal, is 39.5 mV m/N, along (x, y, z) = (0.00, 0.50, 0.86). The largest shear coefficient of any cut is 11.7 pC/N in size, with the field along b, and the shear in the plane normal to the field. The hydrostatic coefficient is too unsure to count as a result, since a small error in the forces would change it by more than a quarter. The least principal strain coefficient for a field along the polar axis is too unsure to count as a result, since a small error in the forces would change it by more than a quarter. The smaller entries of d are as uncertain, though the largest is firm.", "Those oversensitive figures came out as follows: the hydrostatic coefficient 4.0 pC/N and the least principal strain coefficient −3.7 pC/N.", "The electrons' and the atoms' parts largely cancel, so e and the figures that follow from it are rough."]}, "run_times": {"this_property": ["r²SCAN+rVV10 finite-difference Γ-point phonons with their ground state (8 atoms, 120 k-points): 89 s on 16 vCPUs (AMD EPYC).", "r²SCAN DFPT permittivity and Born charges with their ground state (8 atoms, 120 k-points, 7×7×7 k-mesh for the density and further k-points of its own for the field's response): 2.2 min on 16 vCPUs (AMD EPYC).", "r²SCAN+rVV10 single point with Berry-phase polarisation, 9 runs (8 atoms, 8×8×8 k-mesh): 51 to 99 s each on 16 vCPUs (AMD EPYC), summing to 11 min.", "Together these used 3.9 vCPU-hours."]}}